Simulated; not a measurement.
{"property": "hyperfine couplings of a paramagnetic defect, as ESR and ENDOR would see them", "host": "polar orthorhombic HfO₂", "formula": "HfO2", "defect": "C on a site of O next to F on a site of O", "symbol": "C_O–F_O", "charge": 2, "spin_S": "1/2", "lies_on": "site 1 of O's 2 kinds (3 Hf at a mean 2.10 Å in the crystal) and site 1 of O's 2 kinds (3 Hf at a mean 2.10 Å in the crystal)", "method": "Every coupling is calculated by DFT, and not measured, in the plane-wave PAW program VASP 6.6.1 (a patched build), with the tensors as in Szász, Hornos, Marsman and Gali (Phys. Rev. B 88, 075202). Each is under its method's name: the screened hybrid HSE06; DD-PBE0, an unscreened hybrid with a share of 1/ε∞ = 0.212 of exact exchange (with ε∞ from r²SCAN in our DFT code); the meta-GGA r²SCAN; or the GGA PBEsol. With less exact exchange a trapped carrier tends to spread further. The cell has 144 sites, on r²SCAN's lattice from our DFT code, with the Γ point alone, a cutoff of 400 eV and the PAW files C, F, Hf_sv and O. The starting structure and the spin came from an earlier search over sites, shapes and spins, in r²SCAN and HSE06 in our DFT code. HSE06 relaxed it at that spin, aiming at forces under 0.05 eV/Å. Each method was then made self-consistent at that one structure and spin, from HSE06's orbitals. The contact term includes VASP's perturbative term for the core's polarisation at C, F and O, which VASP finds with a GGA's potential in every method. It leaves out the frozen core's polarisation at Hf. No quadrupole coupling is given for Hf, as the field gradient there depends too much on the PAW file or on spin–orbit coupling. The calculation is scalar-relativistic, with no spin–orbit coupling, and so has no g shift and no orbital term. It has no vibrations either. Nuclear spins, moments and abundances are from EasySpin's table, after Stone (IAEA INDC(NDS)-0658 and 0650).", "lab_check": "For nuclei other than transition-metal guests' own, the method passed its check against 73 measured couplings of 45 centres: HSE06's median error in a coupling's size was 7%, with 65 within 30%. DD-PBE0's was 7%, r²SCAN's 10% and PBEsol's 19%. HSE06's median error in 16 measured quadrupole couplings' sizes was 8%, and 58 of 71 centres had the point group of their source's model. Signs weren't checked, and many of the measured values were read from abstracts or from others' tables. Another 8 measured centres have no finished calculation.", "known_error": "In tests in HSE06 on a few centres, the largest coupling of the atom with the most spin changed by up to 7% in a cell twice as large (5 centres, in SiC, AlN, Si₃N₄ and HfO₂), by up to 3% with a higher cutoff and finer grids (9 centres), and by under 1% when relaxed further (10). In the first two of those tests, weaker couplings changed by up to 11% and 6%. All of those were at the Γ point. For five more centres in smaller cells of InGaZnO₄, In₂O₃ and ZnO, three of them at a mean-value point, the higher cutoff and finer grids changed none by over 4%. In narrower gaps the spin reaches further, and the errors are larger: for Se⁺ in Si, in PBEsol, 512 sites on a mesh changed the nearest Si's coupling by about 20%, and a weaker one by over a factor of two. Each PAW file was tested on a few small radicals or free ions, against all-electron X2C in PySCF in the same functional, with the coupling's operator by our own code. Each isotope below has VASP's error in a for the worst test with s-like spin, and for the worst with pure p or d spin, whose a comes from polarisation alone, where there was such a test. Those errors are percentages of the all-electron HSE06 value, and a positive one lies on the side away from zero. With p or d spin, much of r²SCAN's and PBEsol's difference from HSE06 in a is this error in the core's treatment, so b and the atoms' spins compare the functionals more fairly. The field gradients weren't tested in that way. Quadrupole couplings of B, Zn, Ga, Ge and In may be somewhat off. Searching 61 defects again, with three times the random moves, found a lower state at 7 of their 183 stable charges (4%).", "definitions": "Couplings are for H = S·A·I, with the state's whole spin S, and include the sign of the isotope's magnetic moment. The isotropic part a is the contact term. The axial part b is half of the dipolar principal value of largest size, so an axial tensor has a + 2b along its axis and a − b across it. At g = 2, 28.0 MHz splits a line by 1 mT. Vzz is the electric field gradient's principal value of largest size, and η is |Vxx − Vyy|/|Vzz|. In the methods other than HSE06, b and Vzz are from the principal values whose axes lie nearest to HSE06's. An atom's spin is the net spin, in electrons, of all the space that is nearer to it than to any other atom, so a vacancy's is shared among its neighbours. The parts by angular momentum are those within its PAW sphere, which misses much of a diffuse orbital and can take in some of a neighbour's. Places are in Å from the defect's middle. They and the axes are in the Cartesian frame of the primitive cell below. A small v is a vacancy.", "notes": ["In the search for starts this host's cell held electrons even around isovalent Zr, so a weakly held electron may be partly the host's own."], "structure_in_HSE06": {"in_words": "One C lies 0.55 Å from a 3-fold site of O, with 1 O at 1.43 Å and 4 Hf at 2.17 to 2.85 Å. One F lies on a 3-fold site of O, with 3 Hf at 2.15 to 2.43 Å, 4 O at 2.51 to 2.73 Å and 1 C at 2.76 Å. Those two atoms are 2.76 Å apart. Of the host's other atoms, these have drawn apart: Hf–O from 2.14 to 2.98 Å.", "atoms_as_element_x_y_z_spin": ["C 0.38 -0.14 -1.32 0.63", "F -0.38 0.14 1.32 0.02", "O -1.01 -0.47 -1.37 0.13", "Hf -1.27 -1.70 1.96 0.00", "Hf -0.90 1.46 -0.65 0.00", "Hf 1.49 1.13 1.96 0.00", "Hf 1.79 -1.72 -0.61 0.04", "Hf 1.39 1.12 -3.18 0.07", "O 0.39 2.44 0.66 0.00", "O -2.86 -0.57 1.10 0.00", "O 0.18 -2.72 -1.92 0.01", "O 0.87 0.08 3.69 0.00", "O -0.30 0.09 -3.93 0.02", "O 2.24 -0.59 1.17 0.01", "O 0.21 2.58 -1.93 0.01", "O -2.28 2.13 0.71 0.00", "O -1.76 -0.60 3.69 0.00", "Hf -1.12 -1.64 -3.22 0.01", "O 0.32 -2.56 0.67 0.00"]}, "spin_on_all_atoms_by_element": {"HSE06": {"C": 0.63, "F": 0.02, "Hf": 0.13, "O": 0.22}, "DD-PBE0": {"C": 0.62, "F": 0.02, "Hf": 0.13, "O": 0.23}, "r²SCAN": {"C": 0.62, "F": 0.02, "Hf": 0.13, "O": 0.23}, "PBEsol": {"C": 0.58, "F": 0.02, "Hf": 0.14, "O": 0.26}}, "isotopes": {"¹³C": {"I": "1/2", "γ/2π_MHz/T": 10.708, "natural_abundance_percent": 1.07, "tests_on_radicals": {"with s-like spin": {"all_electron_a_in_HSE06_MHz": 288, "VASP's_error_percent": {"HSE06": 1, "r²SCAN": 9, "PBEsol": 5}}, "with pure p spin": {"all_electron_a_in_HSE06_MHz": 83.2, "VASP's_error_percent": {"HSE06": 5, "r²SCAN": 40, "PBEsol": 19}}, "VASP's_error_in_b_in_HSE06_percent": 3}}, "¹⁹F": {"I": "1/2", "γ/2π_MHz/T": 40.078, "natural_abundance_percent": 100.0, "tests_on_radicals": {"with s-like spin": {"all_electron_a_in_HSE06_MHz": 999, "VASP's_error_percent": {"HSE06": -1, "r²SCAN": 7, "PBEsol": 0}}, "with pure p spin": {"all_electron_a_in_HSE06_MHz": 153, "VASP's_error_percent": {"HSE06": 32, "r²SCAN": 205, "PBEsol": 59}}, "VASP's_error_in_b_in_HSE06_percent": 1}}, "¹⁷⁷Hf": {"I": "7/2", "γ/2π_MHz/T": 1.728, "Q_barn": 3.37, "natural_abundance_percent": 18.6, "tests_on_radicals": {"with pure d spin": "none", "with s-like spin": {"all_electron_a_in_HSE06_MHz": 511, "VASP's_error_percent": {"HSE06": 10, "r²SCAN": 10, "PBEsol": 12}}, "VASP's_error_in_b_in_HSE06_percent": -7}}, "¹⁷O": {"I": "5/2", "γ/2π_MHz/T": -5.774, "Q_barn": -0.0256, "natural_abundance_percent": 0.038, "tests_on_radicals": {"with s-like spin": {"all_electron_a_in_HSE06_MHz": -275, "VASP's_error_percent": {"HSE06": 3, "r²SCAN": 15, "PBEsol": 6}}, "with pure p spin": {"all_electron_a_in_HSE06_MHz": -58.8, "VASP's_error_percent": {"HSE06": 5, "r²SCAN": 69, "PBEsol": 19}}, "VASP's_error_in_b_in_HSE06_percent": 2}}}, "about_the_shells": "No symmetry was imposed on the runs. The approximate point group has those of the crystal's operations that keep the nearby atoms within 0.07 Å (0.2 Å in a flexible network, if its bonds match), and the main spins and their couplings within 15%, in HSE06 or on a mesh if one was run. Spins and tensors are averaged over it, since the supercell and its k-point often have less symmetry than the defect. Where they split like nuclei by more than that, the group found is too low. A shell is the nuclei of one element that lie about as far from the defect's middle and whose principal values match within about 5% of the largest, by symmetry or by chance. Its values are their mean, and its place, neighbours and axis are those of one of them. Only the defect's own atoms, those with the most spin and the most strongly coupled are given, and none that lies nearly as close to the defect's image in the next cell. The values are for one frozen structure, whose spin can be gathered on fewer atoms than ESR finds. A real centre that hops or tunnels between like distortions shows their average, and one on another of the host's sites may differ.", "approximate_point_group": "C1", "shells": [{"nucleus": "¹³C", "count": 1, "role": "the defect's own and the one with the most spin in HSE06", "place_Å": "0.38 -0.14 -1.32", "neighbours": "1 O at 1.43 Å and 4 Hf at 2.17 to 2.85 Å", "spin_on_each_atom": {"HSE06": 0.629, "DD-PBE0": 0.624, "r²SCAN": 0.624, "PBEsol": 0.576}, "spin_in_its_sphere_in_HSE06": {"s": 0.015, "p": 0.304}, "isotropic_a_MHz": {"HSE06": 33.7, "DD-PBE0": 32.4, "r²SCAN": 91.1, "PBEsol": 29.8}, "core's_part_of_a_in_HSE06_MHz": -64.3, "axial_b_MHz": {"HSE06": 57.6, "DD-PBE0": 57.3, "r²SCAN": 59.8, "PBEsol": 51.9}, "principal_values_in_HSE06_MHz": [149, -26.0, -21.8], "axis_of_b_in_HSE06": "0.01 -0.17 0.99"}, {"nucleus": "¹⁹F", "count": 1, "role": "the defect's own", "place_Å": "-0.38 0.14 1.32", "from_the_nearest_atom_with_the_most_spin_Å": 2.76, "neighbours": "3 Hf at 2.15 to 2.43 Å", "spin_on_each_atom": {"HSE06": 0.018, "DD-PBE0": 0.018, "r²SCAN": 0.018, "PBEsol": 0.018}, "spin_in_its_sphere_in_HSE06": {"s": 0.001, "p": 0.007}, "isotropic_a_MHz": {"HSE06": 61.6, "DD-PBE0": 60.8, "r²SCAN": 64.8, "PBEsol": 56.0}, "core's_part_of_a_in_HSE06_MHz": -10.1, "axial_b_MHz": {"HSE06": 18.2, "DD-PBE0": 18.3, "r²SCAN": 20.0, "PBEsol": 17.8}, "principal_values_in_HSE06_MHz": [97.9, 43.6, 43.2], "axis_of_b_in_HSE06": "-0.55 0.10 0.83"}, {"nucleus": "¹⁷⁷Hf", "count": 1, "place_Å": "1.39 1.12 -3.18", "from_the_nearest_atom_with_the_most_spin_Å": 2.47, "neighbours": "6 O at 2.04 to 2.26 Å and 1 C at 2.47 Å", "spin_on_each_atom": {"HSE06": 0.068, "DD-PBE0": 0.068, "r²SCAN": 0.067, "PBEsol": 0.068}, "spin_in_its_sphere_in_HSE06": {"s": 0.003, "p": 0.005, "d": 0.045}, "isotropic_a_MHz": {"HSE06": 103, "DD-PBE0": 102, "r²SCAN": 99.6, "PBEsol": 97.5}, "axial_b_MHz": {"HSE06": 8.87, "DD-PBE0": 8.91, "r²SCAN": 8.41, "PBEsol": 8.69}, "principal_values_in_HSE06_MHz": [120, 94.3, 93.4], "axis_of_b_in_HSE06": "-0.31 -0.57 0.76"}, {"nucleus": "¹⁷O", "count": 1, "place_Å": "-1.01 -0.47 -1.37", "from_the_nearest_atom_with_the_most_spin_Å": 1.43, "neighbours": "1 C at 1.43 Å and 2 Hf at 2.06 to 2.19 Å", "spin_on_each_atom": {"HSE06": 0.131, "DD-PBE0": 0.133, "r²SCAN": 0.133, "PBEsol": 0.145}, "spin_in_its_sphere_in_HSE06": {"s": 0.003, "p": 0.101}, "isotropic_a_MHz": {"HSE06": -17.1, "DD-PBE0": -15.8, "r²SCAN": -28.8, "PBEsol": -8.83}, "core's_part_of_a_in_HSE06_MHz": 18.4, "axial_b_MHz": {"HSE06": -23.1, "DD-PBE0": -23.2, "r²SCAN": -22.1, "PBEsol": -24.0}, "principal_values_in_HSE06_MHz": [-63.3, 6.67, 5.23], "axis_of_b_in_HSE06": "0.09 -0.30 0.95", "quadrupole_coupling_eQVzz/h_MHz": {"HSE06": -6.88, "DD-PBE0": -6.84, "r²SCAN": -6.91, "PBEsol": -6.33}, "η_in_HSE06": 0.52}, {"nucleus": "¹⁷⁷Hf", "count": 1, "place_Å": "1.79 -1.72 -0.61", "from_the_nearest_atom_with_the_most_spin_Å": 2.23, "neighbours": "6 O at 2.09 to 2.30 Å and 1 C at 2.23 Å", "spin_on_each_atom": {"HSE06": 0.043, "DD-PBE0": 0.043, "r²SCAN": 0.042, "PBEsol": 0.05}, "spin_in_its_sphere_in_HSE06": {"s": 0.001, "p": 0.003, "d": 0.032}, "isotropic_a_MHz": {"HSE06": 28.6, "DD-PBE0": 29.2, "r²SCAN": 26.5, "PBEsol": 34.4}, "axial_b_MHz": {"HSE06": 7.15, "DD-PBE0": 7.24, "r²SCAN": 7.28, "PBEsol": 7.9}, "principal_values_in_HSE06_MHz": [42.9, 21.9, 21.1], "axis_of_b_in_HSE06": "0.69 -0.68 -0.24"}, {"nucleus": "¹⁷O", "count": 1, "place_Å": "-0.30 0.09 -3.93", "from_the_nearest_atom_with_the_most_spin_Å": 2.71, "neighbours": "3 Hf at 2.04 to 2.12 Å", "spin_on_each_atom": {"HSE06": 0.023, "DD-PBE0": 0.023, "r²SCAN": 0.023, "PBEsol": 0.024}, "spin_in_its_sphere_in_HSE06": {"s": 0.001, "p": 0.013}, "isotropic_a_MHz": {"HSE06": -7.42, "DD-PBE0": -7.2, "r²SCAN": -9.17, "PBEsol": -5.32}, "core's_part_of_a_in_HSE06_MHz": 2.08, "axial_b_MHz": {"HSE06": -3.22, "DD-PBE0": -3.23, "r²SCAN": -3.42, "PBEsol": -3.21}, "principal_values_in_HSE06_MHz": [-13.8, -4.37, -4.03], "axis_of_b_in_HSE06": "0.47 -0.28 0.84", "quadrupole_coupling_eQVzz/h_MHz": {"HSE06": 1.89, "DD-PBE0": 1.85, "r²SCAN": 1.74, "PBEsol": 1.61}, "η_in_HSE06": 0.37}, {"nucleus": "¹⁷O", "count": 1, "place_Å": "2.98 2.08 -4.41", "from_the_nearest_atom_with_the_most_spin_Å": 4.61, "neighbours": "4 Hf at 2.12 to 2.23 Å", "spin_on_each_atom": {"HSE06": 0.009, "DD-PBE0": 0.009, "r²SCAN": 0.01, "PBEsol": 0.011}, "spin_in_its_sphere_in_HSE06": {"s": 0.001, "p": 0.007}, "isotropic_a_MHz": {"HSE06": -7.1, "DD-PBE0": -7.14, "r²SCAN": -7.95, "PBEsol": -7.93}, "core's_part_of_a_in_HSE06_MHz": 1.03, "axial_b_MHz": {"HSE06": -1.43, "DD-PBE0": -1.46, "r²SCAN": -1.6, "PBEsol": -1.7}, "principal_values_in_HSE06_MHz": [-9.96, -5.7, -5.65], "axis_of_b_in_HSE06": "0.80 0.42 -0.42", "quadrupole_coupling_eQVzz/h_MHz": {"HSE06": -1.55, "DD-PBE0": -1.55, "r²SCAN": -1.58, "PBEsol": -1.52}, "η_in_HSE06": 0.08}, {"nucleus": "¹⁷⁷Hf", "count": 1, "place_Å": "-1.12 -1.64 -3.22", "from_the_nearest_atom_with_the_most_spin_Å": 2.85, "neighbours": "7 O at 2.04 to 2.21 Å and 1 C at 2.85 Å", "spin_on_each_atom": {"HSE06": 0.009, "DD-PBE0": 0.009, "r²SCAN": 0.009, "PBEsol": 0.011}, "spin_in_its_sphere_in_HSE06": {"d": 0.007}, "isotropic_a_MHz": {"HSE06": 6.94, "DD-PBE0": 7.32, "r²SCAN": 6.42, "PBEsol": 9.39}, "axial_b_MHz": {"HSE06": 1.17, "DD-PBE0": 1.19, "r²SCAN": 1.1, "PBEsol": 1.3}, "principal_values_in_HSE06_MHz": [9.28, 5.94, 5.61], "axis_of_b_in_HSE06": "-0.50 0.66 0.57"}], "agreement_between_methods": {"about": "Each is against HSE06. The overlap is 1 − Σ|s − s′|/Σ(|s| + |s′|) over all atoms, and is 1 where their spins are the same. The counts and the mean are over the shells above that have a principal value of 5 MHz or more in HSE06, and the mean is of the changes' sizes, in the principal value whose axis lies nearest to that of HSE06's largest. DD-PBE0 has nearly HSE06's share of exact exchange in this host, so their agreement is little test.", "DD-PBE0": {"overlap_of_the_atoms'_spins": 0.99, "shells_with_the_same_sign_of_a": "8 of 8", "same_strongest_shell": true, "mean_change_in_the_largest_principal_value_percent": 2}, "r²SCAN": {"overlap_of_the_atoms'_spins": 0.99, "shells_with_the_same_sign_of_a": "8 of 8", "same_strongest_shell": true, "mean_change_in_the_largest_principal_value_percent": 13}, "PBEsol": {"overlap_of_the_atoms'_spins": 0.95, "shells_with_the_same_sign_of_a": "8 of 8", "same_strongest_shell": true, "mean_change_in_the_largest_principal_value_percent": 13}}, "host_crystal": {"space_group": "Pca2_1", "primitive_cell_Å": ["0.0000 5.0301 0.0000", "0.0000 0.0000 5.0588", "5.2461 0.0000 0.0000"], "supercell_matrix": [[-2, 1, -1], [1, -2, -1], [-1, -2, 1]], "nearest_image_Å": 12.4}, "run_times": ["a rough start in PBEsol or PBEsol+U, an HSE06 relaxation, and the couplings in HSE06 and then in the three other methods, in VASP (144 atoms): 5,022 s on 16 vCPUs (Intel Xeon)."]}